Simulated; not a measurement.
{"formula": "TlCrSnTe4", "space_group": "Pm", "property": "relaxed structure and formation energy", "method": {"name": "r²SCAN+rVV10", "program": "our DFT code"}, "notes": ["A learned potential took the relaxation's first steps, and DFT finished it. No distortion of lower symmetry was looked for, except any that an order of spins or orbitals brings, so the crystal may be unstable against one.", "The values with spin–orbit coupling rest on a further run, with no atom moved and the spins started along c. All the others leave it out. In our tests on six compounds, our DFT code and VASP differed by 0.01 eV per atom on average in the coupling's effect on the formation energy.", "The hull is built from a list of measured and predicted phases of these elements, in the same method. Most of those were relaxed by a learned potential and then loosely by DFT, which in a few left the potential's cell as it was.", "In our tests the cohesive energies of 22 transition metals missed by 0.4 eV per atom on average, and a compound carries its elements' errors in proportion.", "Without spin–orbit coupling, which lowers free atoms of Tl, Pb, Bi and Po, the cohesive energy is too high.", "The states at the Fermi level are averaged over about 0.1 eV.", "A label such as Te1 counts that element's sites, in the structure's order.", "Our list of phases has no other structure of this formula, so none was compared.", "r²SCAN+rVV10 can give a metal moments that are too large, or that the real one lacks, and can choose the wrong order."], "caution": "Some of these results are doubtful; see the notes after them.", "values": {"formation_energy_eV_per_atom": -0.301, "energy_above_hull_meV_per_atom": 41, "cohesive_energy_eV_per_atom": 3.1, "band_gap_eV": 0.0, "states_at_fermi_level_per_eV_per_atom": 0.23, "unenhanced_sommerfeld_coefficient_mJ_per_K2_per_mol_of_atoms": 0.55, "density_g_per_cm3": 6.35, "volume_Å3_per_atom": 33.08, "magnetic_order": "antiferromagnetic", "kind_of_order_is_decided_in_this_method": false, "net_moment_μB_per_formula_unit": 0.0, "formation_energy_with_spin_orbit_eV_per_atom": -0.281, "band_gap_with_spin_orbit_eV": 0.0, "states_at_fermi_level_with_spin_orbit_per_eV_per_atom": 0.27, "dimensions_of_bonding": 3, "is_polar": true, "nearest_neighbours_Å": {"Cr–Te": 2.76, "Sn–Te": 2.93, "Tl–Te": 3.4}, "neighbours": {"Tl": "6 Te (5 at 3.40 and 1 at 3.42 Å) [TlTe₆ trigonal prism]", "Cr": "6 Te (4 at 2.76 and 2 at 2.77 Å) [CrTe₆ octahedron, angles 86 to 94°]", "Sn": "6 Te (2 at 2.93, 2 at 2.94 and 2 at 2.95 Å) [SnTe₆ octahedron, angles 84 to 96°]", "Te1 and Te2": "1 Cr at 2.76 Å, 2 Sn at 2.94 to 2.95 Å and 1 Tl at 3.40 to 3.42 Å", "Te3 and Te4": "2 Cr at 2.76 to 2.77 Å, 1 Sn at 2.93 Å and 2 Tl at 3.40 Å"}, "lowest_mixture_of_other_formulas": [{"formula": "Cr5Te8", "space_group": "C2/m", "share_of_atoms": 0.371, "formation_energy_eV_per_atom": -0.442, "structure_is_from": "the Materials Project"}, {"formula": "Tl2SnTe3", "space_group": "Pnma", "share_of_atoms": 0.329, "formation_energy_eV_per_atom": -0.316, "structure_is_from": "the Materials Project"}, {"formula": "Sn3Te4", "space_group": "R-3m", "share_of_atoms": 0.167, "formation_energy_eV_per_atom": -0.252, "structure_is_from": "Alexandria"}, {"formula": "Tl2SnTe5", "space_group": "I4/mcm", "share_of_atoms": 0.133, "formation_energy_eV_per_atom": -0.237, "structure_is_from": "the Materials Project"}], "energy_above_that_mixture_meV_per_atom": 41}, "structure": {"cell": {"a": 7.122, "b": 4.05, "c": 8.419, "beta": 107.54}, "sites": [["Tl", "1a", 0, 0, 0], ["Cr", "1a", 0.1584, 0, 0.5091], ["Sn", "1b", 0.6646, 0.5, 0.5129], ["Te", "1a", 0.5413, 0, 0.7161], ["Te", "1a", 0.775, 0, 0.3034], ["Te", "1b", 0.0831, 0.5, 0.7045], ["Te", "1b", 0.2463, 0.5, 0.3187]], "relaxed_in": "r²SCAN+rVV10", "before_relaxation": {"source": "a calculated one, made by putting other elements into a structure from the Materials Project or the Crystallography Open Database and relaxing it with the learned potential PET-OMat", "space_group": "Pm", "cell": {"a": 7.203, "b": 4.058, "c": 8.664, "beta": 107.05}, "sites": [["Tl", "1a", 0, 0, 0], ["Cr", "1a", 0.1646, 0, 0.5049], ["Sn", "1b", 0.6704, 0.5, 0.5085], ["Te", "1a", 0.538, 0, 0.7066], ["Te", "1a", 0.7961, 0, 0.304], ["Te", "1b", 0.0899, 0.5, 0.6947], ["Te", "1b", 0.248, 0.5, 0.3193]]}}, "notes_on_the_results": {"notes": ["Through its 6 Te, Tl shares a face with 1 Cr, edges with 2 Tl, 1 Cr and 2 Sn, and corners with 5 Cr and 4 Sn. Through its 6 Te, Cr shares a face with 1 Tl, edges with 1 Tl, 2 Cr and 4 Sn, and corners with 5 Tl. Through its 6 Te, Sn shares edges with 2 Tl, 4 Cr and 2 Sn, and corners with 4 Tl.", "The formation energy is relative to hcp Tl, antiferromagnetic bcc Cr, grey Sn and trigonal Te.", "The magnetic order is undecided, since the lowest states are too close to rank with confidence.", "Its electrons could fill whole bands, but these overlap the next by at least 0.76 eV."], "on_the_method": {"known_error": "On compounds with a large volume per atom in our tests, it missed measured formation enthalpies by 0.06 eV per atom and volumes by 1.7% on average. Its competing phases and elements may have used any of our builds. Put on one zero, their energies agreed within 0.13 meV per atom in nine of ten, but about one magnetic run in fifty ended in another state."}}, "run_times": {"relaxation_and_ground_state": ["Our DFT code, r²SCAN+rVV10 single point (7 atoms, 36 k-points, spin-polarised): 20 s on 4 vCPUs (Intel Xeon).", "Our DFT code, r²SCAN+rVV10 single point, 15 runs (spin-polarised, light settings): from 11 s (14 atoms, 120 k-points) to 44 s (28 atoms, 60 k-points) on 16 vCPUs, summing to 4.8 min.", "Our DFT code, r²SCAN+rVV10 relaxation, 4 runs (spin-polarised): from 36 s (7 atoms, 168 k-points, 7 steps) to 65 s (7 atoms, 384 k-points, 5 steps) on 16 vCPUs, summing to 3.2 min.", "Our DFT code, r²SCAN+rVV10 single point with band energies (14 atoms, 192 k-points, bands at 162 k-points, spin-polarised): 97 s on 16 vCPUs (AMD EPYC).", "Our DFT code, r²SCAN+rVV10 single point with density of states (14 atoms, 40 k-points, 320-point k-mesh for the density of states, spin-polarised): 45 s on 16 vCPUs (Intel Xeon).", "Our DFT code, r²SCAN+rVV10+SOC single point with density of states (14 atoms, 40 k-points, 320-point k-mesh for the density of states): 2.0 min on 16 vCPUs (Intel Xeon).", "Together these used 3.3 vCPU-hours."]}}